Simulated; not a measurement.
{"formula": "NiMnO2F2", "space_group": "P2/c", "property": "dielectric response", "method": {"name": "r²SCAN+U (U = 2.4 eV on Ni and 1.7 eV on Mn) finite displacements for the vibrations and the Born charges, by forces and Berry phases, and HSE06 perturbation theory for the electronic permittivity, at 0 K, in its magnetic order", "program": "dft", "known_error": "In our tests of this method on magnetic insulators in which HSE06 gave a value, most of them with a U, the electronic permittivity was typically 5% from the measured one (12 crystals, whose mean errors reached 10%), and the static one typically 7% (15, many measured at room temperature, whose mean errors reached 21%)."}, "notes": ["Perturbation theory here doesn't take r²SCAN with spin, so the electronic permittivity is HSE06's, on the same structure.", "The indices and the reflectance, at normal incidence, hold well below the gap and above the vibrations, and the polarisability is by Clausius and Mossotti's relation. A single permittivity is a mean over directions, and the single index and the reflectance follow from the mean electronic permittivity. The principal indices are listed lowest first, and the birefringence is their spread.", "Tensors have x along a and y in the plane of a and b, and a Born tensor is that of the atom at its site's listed position, with a row for each direction of the field.", "The listed frequencies are harmonic, at Γ and transverse, with each degenerate set given once. Stability away from Γ wasn't calculated.", "The remaining notes are on the crystal's structure and ground state.", "In our tests on oxides, the gap in r²SCAN with a U missed measured ones by 0.5 eV on average, and was about as often too wide as too narrow.", "r²SCAN+U can choose the wrong magnetic order, or give one to a crystal that really has none."], "values": {"static_permittivity": 8.83, "electronic_permittivity": 4.34, "ionic_permittivity": 4.49, "refractive_index": 2.08, "principal_refractive_indices": [1.928, 1.969, 2.331], "birefringence": 0.403, "reflectance_below_the_gap": 0.124, "electronic_polarisability_Å3_per_formula_unit": 7.63, "static_permittivity_tensor": [[7.46, 0, -0.63], [0, 8.03, 0], [-0.63, 0, 11.0]], "electronic_permittivity_tensor": [[3.9, 0, 0.17], [0, 3.72, 0], [0.17, 0, 5.42]], "born_charges_e": [{"site": "Ni", "mean": 2.34, "tensor": [[2.48, 0, 0.15], [0, 2.52, 0], [0.08, 0, 2.01]]}, {"site": "Mn", "mean": 3.77, "tensor": [[2.7, 0, -0.3], [0, 3.01, 0], [-0.24, 0, 5.6]]}, {"site": "O", "mean": -1.72, "tensor": [[-1.39, -0.5, -0.32], [-0.42, -1.12, 0.16], [-0.35, 0.54, -2.66]]}, {"site": "F", "mean": -1.33, "tensor": [[-1.2, -0.64, 0.39], [-0.72, -1.65, 0.13], [0.43, 0.19, -1.15]]}], "infrared_active_frequencies_cm-1": [179, 229, 252, 256, 279, 319, 352, 364, 381, 392, 415, 563, 637, 661, 690], "permittivity_that_each_adds": [0.01, 0.08, 0.4, 0.42, 0.07, 0.21, 0.31, 0.73, 0.13, 0.13, 0.38, 1.24, 0.02, 0.25, 0.11], "other_optical_frequencies_cm-1": [162, 190, 192, 244, 262, 264, 310, 311, 339, 351, 388, 395, 452, 467, 557, 574, 705, 719], "highest_polar_longitudinal_frequency_cm-1": 749}, "structure": {"cell": {"a": 4.48, "b": 5.483, "c": 4.939, "beta": 89.86}, "sites": [["Ni", "2e", 0, 0.1668, 0.25], ["Mn", "2f", 0.5, 0.6163, 0.25], ["O", "4g", 0.2779, 0.3928, 0.4291], ["F", "4g", 0.2432, 0.1228, 0.9018]], "relaxed_in": "r²SCAN+U (U = 2.4 eV on Ni and 1.7 eV on Mn)", "starting_structure": "a calculated one, made by putting other elements into a structure from the Materials Project or the Crystallography Open Database and relaxing it with the learned potential PET-OMat"}, "ground_state": {"method": "r²SCAN+U", "program": "dft", "energy_above_hull_meV_per_atom": 42, "magnetic_order": "antiferromagnetic"}, "notes_on_the_results": {"notes": ["Of the 4.49 that the ions add to the mean permittivity, 1.24 comes from the vibration at 563 cm⁻¹ (kinetic energy 72% O and 27% Mn), 0.73 from that at 364 cm⁻¹ (67% F and 19% Mn) and 0.42 from that at 256 cm⁻¹ (51% F and 42% Ni). The lowest vibration that adds 0.1 or more is at 252 cm⁻¹ (46% Ni, 26% O, 15% F and 13% Mn), and adds 0.40. The polar vibrations' mean frequency, weighted by what each adds and taken over inverse squares, is 368 cm⁻¹.", "The lowest optical vibration's kinetic energy is 55% F, 20% O and 18% Ni, and the highest one's 95% O.", "The structure's symmetry forbids piezoelectricity.", "For comparison, the crystal was relaxed again and calculated wholly in PBEsol, with a U of 3.9 eV on Mn and 6.2 eV on Ni. Its volume there is 0.4% larger. Its gap on the k-mesh is then 1.83 eV. That gives a mean electronic permittivity of 4.99 and a static one of 9.55, with the lowest vibration at 154 cm⁻¹. That relaxation, and any run in PBEsol with phonons or Berry phases, count in this record's times, but not in its values."]}, "run_times": {"this_property": ["r²SCAN+U finite-difference Γ-point phonons with their ground state (24 atoms, 60 k-points, spin-polarised): 4.9 min on 16 vCPUs (AMD EPYC).", "r²SCAN+U single point with Berry-phase polarisation, 19 runs (24 atoms, 126 k-points, spin-polarised): 15 to 52 s each on 16 vCPUs (AMD EPYC), summing to 13 min.", "HSE06 single point (24 atoms, 16 k-points, spin-polarised): 29 s on 16 vCPUs (AMD EPYC).", "HSE06 DFPT permittivity and Born charges with their ground state (24 atoms, 16 k-points, further k-points of its own for the field's response, spin-polarised): 6.8 min on 16 vCPUs (AMD EPYC).", "PBEsol+U single point (24 atoms, 48 k-points, spin-polarised): 15 s on 4 vCPUs (AMD EPYC).", "PBEsol+U single point (24 atoms, 168 k-points, spin-polarised): 15 s on 16 vCPUs (AMD EPYC).", "PBEsol+U relaxation (24 atoms, 48 k-points, spin-polarised, 6 steps): 14 s on 16 vCPUs (AMD EPYC).", "PBEsol+U single point with band energies, 3 runs (24 atoms, 168 k-points, spin-polarised): from 14 s (bands at 15 k-points) to 33 s (bands at 120 k-points) on 16 vCPUs, summing to 69 s.", "PBEsol+U DFPT Γ-point phonons, permittivity and Born charges with their ground state (24 atoms, 60 k-points, further k-points of its own for the field's response, spin-polarised): 3.0 min on 16 vCPUs (AMD EPYC).", "Together these used 8.1 vCPU-hours."]}}